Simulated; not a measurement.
{"formula": "YF3", "space_group": "P-3c1", "property": "electronic permittivity and Born charges", "method": {"name": "HSE06 perturbation theory, with the ions held, on the structure from r²SCAN", "program": "dft", "known_error": "In our tests of HSE06 on 19 crystals without moments, the electronic permittivity was typically 2% from the measured one, and at worst 35% too low."}, "notes": ["The indices and the reflectance, at normal incidence, hold well below the gap and above the vibrations, and the polarisability is by Clausius and Mossotti's relation. A single permittivity is a mean over directions, and the single index and the reflectance follow from the mean electronic permittivity. The principal indices are listed lowest first, and the birefringence is their spread.", "Tensors have x along a and y in the plane of a and b, and a Born tensor is that of the atom at its site's listed position, with a row for each direction of the field. An element's sites are numbered in the structure's order.", "The structure's stability wasn't tested in HSE06.", "The remaining notes are on the crystal's structure and ground state.", "A real form can lie above another if it is made at high pressure or temperature. DFT can also misrank two forms, as r²SCAN puts rutile above anatase, and hcp Co above bcc.", "The gap of a halide in r²SCAN is typically 25 to 35% too narrow, by our tests."], "values": {"electronic_permittivity": 2.55, "refractive_index": 1.6, "principal_refractive_indices": [1.592, 1.601, 1.601], "birefringence": 0.009, "reflectance_below_the_gap": 0.053, "electronic_polarisability_Å3_per_formula_unit": 3.74, "electronic_permittivity_tensor": [[2.56, 0, 0], [0, 2.56, 0], [0, 0, 2.53]], "born_charges_e": [{"site": "Y", "mean": 3.83, "tensor": [[3.72, 0, 0], [0, 3.98, -0.01], [0, -0.14, 3.81]]}, {"site": "F1", "mean": -1.27, "tensor": [[-1.55, 0, 0], [0, -1.55, 0], [0, 0, -0.72]]}, {"site": "F2", "mean": -1.27, "tensor": [[-1.51, -0.01, 0], [0.01, -1.51, 0], [0, 0, -0.78]]}, {"site": "F3", "mean": -1.28, "tensor": [[-1.33, 0.11, 0.18], [0.11, -0.99, 0.08], [0.16, 0.09, -1.52]]}]}, "measured": ["Measured on YF3 (Pnma): electronic permittivity 2.397 (along b, 295 K, polarized infrared reflectance).", "Measured on YF3 (Pnma): electronic permittivity 2.289 (along a, 295 K, polarized infrared reflectance).", "Measured on YF3 (Pnma): refractive index 1.46 (at 2500 nm)."], "structure": {"cell": {"a": 6.765, "c": 6.95}, "sites": [["Y", "6f", 0.3458, 0, 0.25], ["F", "2a", 0, 0, 0.25], ["F", "4d", "1/3", "2/3", 0.1822], ["F", "12g", 0.0675, 0.3742, 0.9211]], "relaxed_in": "r²SCAN", "starting_structure": "a calculated one from the Materials Project"}, "ground_state": {"method": "r²SCAN", "program": "dft", "energy_above_hull_meV_per_atom": 27, "magnetic_order": "none"}, "notes_on_the_results": {"notes": ["The remaining notes are on the crystal's structure and ground state.", "The crystal lies 27 meV per atom above another structure of this formula, a measured one (COD 4124705) in space group Pnma."]}, "run_times": {"this_property": ["HSE06 single point (24 atoms, 18 k-points): 16 s on 16 vCPUs (AMD EPYC).", "HSE06 DFPT permittivity and Born charges with their ground state (24 atoms, 18 k-points): 3.4 min on 16 vCPUs (AMD EPYC).", "Together these used 59 vCPU-minutes."]}}